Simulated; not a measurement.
{"formula": "FeV3O8", "space_group": "Cm", "property": "phonon spectrum", "method": {"name": "harmonic phonons by finite displacements in r²SCAN+U", "program": "The DFT code for the forces and phonopy 4.13 for the dynamical matrices, with our own scripts for the force constants, their interpolation and the sums", "known_error": "In our tests of r²SCAN on magnetic insulators, mostly with a U, the highest optical frequency at Γ, without any longitudinal shift, was typically 1% from the measured one and at worst 35% (17 crystals), and the entropy, which lacks the spins' part, up to 22% too low (4). Those tests had phonopy's usual interpolation, and not this one, which hasn't been tested against measurement. It's least sure for the softest sound waves, which it can make too stiff or too soft, and so for the displacements, above all in layers, chains or molecules."}, "notes": ["The force constants are from frozen waves at 8 distinct wavevectors, on a superlattice that is at least 7 Å across.", "Its magnetic state has less symmetry than its space group, as has any distortion that comes with it, which can split modes, and where it makes two kinds of one named point, the softer is listed.", "The LO–TO splitting is from Born charges and ε∞ found by perturbation theory with PBEsol+U, on the crystal as relaxed in PBEsol+U, with a U of 3.5 eV on Fe and 2.4 eV on V, so the longitudinal modes and the highest frequency are less sure than the rest.", "The optical frequencies at Γ are without the shift of the longitudinal modes.", "On a superlattice under 10 Å across the displacements may be off by 5% or more, since it has few of the long waves on which they rest.", "The sums over the modes are given whether or not the crystal survives to each temperature, and leave out anharmonicity, thermal expansion and the spins' part.", "An instability between the calculated wavevectors could be missed, as could a weak one to a uniform strain.", "The Debye temperature is that of a Debye spectrum with the same mean frequency, and can lie far from the usual one, which rests on the sound waves.", "Wavevectors q are in the reciprocal axes of the conventional cell.", "The remaining notes are on the crystal's structure and ground state.", "In our tests on oxides, the gap in r²SCAN with a U missed measured ones by 0.5 eV on average, and was about as often too wide as too narrow.", "r²SCAN+U can choose the wrong magnetic order, or give one to a crystal that really has none."], "caution": "The crystal's structure or ground state is in some doubt; see the notes after the results.", "structure": {"cell": {"a": 11.943, "b": 3.742, "c": 6.453, "beta": 106.49}, "sites": [["Fe", "2a", 0, 0, 0], ["V", "2a", 0.1088, 0, 0.5807], ["V", "2a", 0.303, 0, 0.0138], ["V", "2a", 0.4109, 0, 0.5895], ["O", "2a", 0.0773, 0, 0.3173], ["O", "2a", 0.1552, 0, 0.9489], ["O", "2a", 0.2607, 0, 0.6668], ["O", "2a", 0.3491, 0, 0.3227], ["O", "2a", 0.4611, 0, 0.9414], ["O", "2a", 0.5773, 0, 0.6117], ["O", "2a", 0.8397, 0, 0.0186], ["O", "2a", 0.9522, 0, 0.6481]], "relaxed_in": "r²SCAN+U (U = 2.5 eV on Fe and 1 eV on V)", "starting_structure": "a calculated one from the Alexandria database"}, "values": {"has_imaginary_modes": false, "highest_frequency_cm-1": 987, "optical_frequencies_at_gamma_cm-1": [110, 146, 163, 185, 187, 204, 224, 242, 255, 266, 278, 285, 290, 320, 336, 354, 361, 365, 383, 414, 441, 458, 471, 492, 500, 514, 522, 635, 688, 706, 797, 848, 935], "highest_longitudinal_frequency_at_gamma_cm-1": 982, "frequencies_at_zone_boundary_cm-1": {"q = (0, 0, 1/2)": [66, 71, 111, 117, 139, 163, 167, 180, 208, 215, 237, 258, 260, 276, 290, 308, 315, 335, 350, 357, 373, 421, 448, 455, 471, 473, 493, 505, 519, 526, 635, 687, 710, 792, 859, 987], "q = (1, 0, 0)": [75, 105, 106, 127, 173, 183, 205, 210, 218, 231, 243, 247, 249, 261, 280, 284, 300, 331, 334, 342, 356, 375, 424, 462, 470, 481, 484, 494, 532, 588, 634, 688, 707, 819, 877, 947], "q = (1, 0, 1/2)": [94, 115, 120, 133, 146, 162, 163, 204, 207, 226, 250, 257, 258, 281, 291, 307, 308, 325, 332, 348, 358, 372, 427, 450, 471, 480, 488, 494, 540, 578, 635, 688, 700, 786, 870, 971], "q = (1/2, 1/2, 1/2)": [118, 141, 152, 161, 171, 176, 190, 215, 250, 252, 261, 279, 293, 310, 330, 331, 341, 357, 371, 382, 390, 390, 407, 423, 458, 463, 484, 516, 635, 660, 682, 695, 721, 786, 857, 944], "q = (1/2, 1/2, 0)": [128, 138, 141, 163, 176, 186, 211, 214, 237, 248, 263, 274, 293, 303, 312, 332, 338, 363, 369, 379, 389, 394, 408, 419, 447, 471, 485, 521, 635, 655, 683, 703, 726, 805, 850, 924]}, "dispersion_cm-1": {"(ζ, 0, 0)": {"ζ = 0": [0, 0, 0, 110, 147, 164, 185, 187, 204, 224, 249, 255, 276, 282, 285, 291, 320, 337, 354, 363, 375, 395, 415, 442, 471, 476, 493, 503, 515, 570, 635, 688, 708, 812, 874, 944], "ζ = 1/2*": [51, 60, 109, 110, 150, 182, 185, 195, 208, 227, 248, 253, 262, 278, 285, 292, 306, 330, 348, 352, 361, 391, 417, 452, 471, 479, 493, 495, 523, 580, 635, 688, 707, 816, 876, 945], "ζ = 1": [75, 105, 106, 127, 173, 183, 205, 210, 218, 231, 243, 247, 249, 261, 280, 284, 300, 331, 334, 342, 356, 375, 424, 462, 470, 481, 484, 494, 532, 588, 634, 688, 707, 819, 877, 947]}, "(0, ζ, 0)": {"ζ = 0": [0, 0, 0, 124, 146, 163, 185, 201, 207, 242, 254, 259, 266, 278, 286, 290, 320, 336, 361, 363, 365, 383, 414, 441, 458, 487, 500, 513, 522, 629, 687, 704, 707, 797, 848, 935], "ζ = 1/2*": [132, 135, 150, 164, 171, 184, 207, 214, 240, 254, 259, 266, 296, 310, 316, 326, 338, 360, 373, 377, 390, 395, 408, 416, 449, 466, 486, 523, 638, 654, 683, 705, 718, 805, 853, 924], "ζ = 1": [75, 105, 106, 127, 173, 183, 205, 210, 218, 231, 243, 247, 249, 261, 280, 284, 300, 331, 334, 342, 356, 375, 424, 462, 470, 481, 484, 494, 532, 588, 634, 688, 707, 819, 877, 947]}, "(0, 0, ζ)": {"ζ = 0": [0, 0, 0, 110, 146, 163, 185, 187, 205, 224, 243, 255, 278, 285, 290, 296, 326, 348, 354, 362, 383, 413, 439, 452, 459, 471, 492, 500, 514, 525, 635, 688, 710, 818, 848, 982], "ζ = 1/4*": [44, 47, 105, 111, 133, 152, 175, 181, 208, 218, 246, 258, 269, 288, 293, 299, 311, 347, 348, 360, 378, 417, 444, 456, 466, 471, 493, 502, 516, 525, 635, 687, 710, 804, 855, 984], "ζ = 1/2": [66, 71, 111, 117, 139, 163, 167, 180, 208, 215, 237, 258, 260, 276, 290, 308, 315, 335, 350, 357, 373, 421, 448, 455, 471, 473, 493, 505, 519, 526, 635, 687, 710, 792, 859, 987]}}, "density_of_states": {"bin_width_cm-1": 50, "percent_of_modes": [0, 2, 7, 9, 9, 12, 10, 11, 7, 6, 4, 2, 3, 5, 4, 2, 1, 3, 2, 1]}, "mean_frequency_cm-1": 396, "mean_frequency_by_element_cm-1": {"Fe": 254, "V": 332, "O": 437}, "debye_temperature_of_the_mean_frequency_K": 759, "widest_gap_cm-1": 59, "branch_groups": [{"branches": 33, "range_cm-1": [0, 726], "kinetic_energy_percent": {"O": 65, "V": 26}}, {"branches": 1, "range_cm-1": [785, 826], "kinetic_energy_percent": {"O": 83, "V": 17}}, {"branches": 1, "range_cm-1": [848, 878], "kinetic_energy_percent": {"O": 83, "V": 16}}, {"branches": 1, "range_cm-1": [924, 987], "kinetic_energy_percent": {"O": 79, "V": 20}}], "zero_point_energy_meV_per_atom": 73.6, "vibrational_free_energy_meV_per_atom": {"50 K": 73, "100 K": 73, "200 K": 66, "298 K": 52, "600 K": -25, "1000 K": -181}, "vibrational_entropy_J_per_K_mol_atoms": {"50 K": 0.6, "100 K": 3.1, "200 K": 10.2, "298 K": 16.7, "600 K": 31.3, "1000 K": 43.3}, "isochoric_heat_capacity_J_per_K_mol_atoms": {"50 K": 1.6, "100 K": 6.4, "200 K": 14.1, "298 K": 18.3, "600 K": 22.8, "1000 K": 24.1}, "isochoric_specific_heat_at_298_K_J_per_g_K": 0.652, "mean_on_site_force_constant_N_per_m": {"Fe": 261, "V": 445, "O": 225}, "rms_displacement_along_one_axis_at_298_K_Å": {"Fe": 0.066, "V": 0.063, "O": 0.083}, "rms_displacement_along_one_axis_at_0_K_Å": {"Fe": 0.039, "V": 0.037, "O": 0.057}, "rms_displacement_by_axis_at_298_K_Å": {"Fe": {"a": 0.065, "b": 0.06, "c": 0.072}, "V": {"a": 0.061, "b": 0.064, "c": 0.064}, "O": {"a": 0.081, "b": 0.084, "c": 0.084}}}, "ground_state": {"method": "r²SCAN+U", "program": "dft", "energy_above_hull_meV_per_atom": 25, "magnetic_order": "antiferromagnetic"}, "notes_on_the_results": {"notes": ["For the interpolation, each force constant, apart from the dipoles' part, which is summed by Ewald's method, is shared among its pair's periodic images, with weights that fall as the seventh power of their distance, and the shares are then adjusted to meet Born and Huang's conditions of rotational invariance and zero stress. That leaves the modes at the superlattice's own wavevectors as they were calculated.", "The zone's boundary is listed only where a wave doubles the cell. The softest mode there has 58% of its kinetic energy on V, 31% on O and 12% on Fe, and moves the atoms mostly along b. V moves furthest.", "The forces are those of its calculated antiferromagnetic order at 0 K.", "The dispersion's lines are in the reciprocal axes of the conventional cell, and run from Γ up to the wave that doubles the primitive cell. A point with * is interpolated, which is least sure for the lowest branches, and can make a real mode imaginary, or an imaginary one real. At ζ = 0 the longitudinal modes have their shift for that direction. On a superlattice under 10 Å across, a low mode with * can be off by half or more, as one was in our test of HfVGe. The moments make some equivalent directions unlike. Each line is only one of those, and its indices don't say which.", "The remaining notes are on the crystal's structure and ground state.", "Another structure of this formula, one from Alexandria in space group P-1, lies 6 meV per atom below the crystal.", "In its magnetic order, a distortion shifts atoms by up to 0.01 Å, which is averaged out in the structure that is given."]}, "run_times": {"this_property": ["r²SCAN+U single point, 325 runs (spin-polarised): from 42 s (24 atoms, 288 k-points) to 4.0 min (48 atoms, 144 k-points) on 16 vCPUs, summing to 12 h.", "PBEsol+U single point, 4 runs (24 atoms, spin-polarised): from 17 s (3×3×3 k-mesh, light settings) to 28 s (36 k-points) on 4 vCPUs (AMD EPYC), summing to 88 s.", "PBEsol+U single point, 2 runs (24 atoms, spin-polarised): 38 s (150 k-points) and 43 s (192 k-points) on 16 vCPUs (AMD EPYC).", "PBEsol+U search for the lowest filling of the orbitals, 2 runs (24 atoms, 8 k-points, spin-polarised, light settings): 13 to 33 s each on 4 vCPUs (AMD EPYC).", "PBEsol+U relaxation (24 atoms, 64 k-points, spin-polarised, 7 steps): 40 s on 16 vCPUs (AMD EPYC).", "PBEsol+U single point with band energies, 3 runs (24 atoms, 150 k-points, spin-polarised): from 35 s (bands at 15 k-points) to 88 s (bands at 279 k-points) on 16 vCPUs (AMD EPYC), summing to 2.8 min.", "PBEsol+U DFPT permittivity and Born charges with their ground state (24 atoms, 100 k-points, further k-points of its own for the field's response, spin-polarised): 2.0 min on 16 vCPUs (AMD EPYC).", "phonopy, phonon spectrum and thermal properties from given force constants (12 atoms): 6 s on 4 vCPUs (AMD EPYC).", "phonopy, phonon spectrum and thermal properties from given force constants (12 atoms): 55 s on 1 vCPU (Intel Xeon).", "phonopy, phonon density of states from given force constants (12 atoms): 22 s on 1 vCPU (Intel Xeon).", "phonopy, phonon dispersion from given force constants (12 atoms): 1 s on 1 vCPU (Intel Xeon).", "Together these used 200 vCPU-hours."]}}